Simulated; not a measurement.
{"formula": "BaWF7", "space_group": "P2_1/m", "property": "effective masses", "method": {"name": "r²SCAN+U without spin–orbit coupling or phonons, as the bare bands' conductivity masses, averaged over each edge's carriers at 300 K", "program": "The DFT code and BoltzTraP2 26.3.1"}, "notes": ["A carrier's mass is the harmonic mean over directions.", "The distance to the next band is the least at one k-point, among the states within 0.1 eV of the edge.", "A density-of-states mass is that of one band with both spins which would hold as many carriers.", "Spin–orbit coupling on its heavy atoms can change the masses markedly.", "The moments are held in their order, which a real crystal may have lost at 300 K. Another order, even of nearly the same energy, can halve or double a heavy mass.", "Values are capped at 50 mₑ. A heavier mass is only rough, and the interpolation's noise can make it far too light.", "These masses can depend strongly on the U, and with the same U two codes differed by a quarter in one of our tests. Real carriers in such a crystal may hop as small polarons, which are left out.", "Coordinates of k are in the reciprocal axes of the conventional cell.", "The remaining notes are on the crystal's structure and ground state.", "The gap in r²SCAN+U may be too narrow, but a U on Mo or W can also open a gap in a crystal that is really a metal.", "The magnetic orders were compared without spin–orbit coupling, which is strong on W, and can change which is lowest.", "r²SCAN+U can choose the wrong magnetic order, or give one to a crystal that really has none.", "A U can give moments to a compound with one d electron that really has none, as it does the metal SrVO₃, and VO₂, whose ions really pair."], "caution": "Some of these results are doubtful; see the notes after them.", "values": {"electron_mass_mₑ": 7.5, "electron_masses_by_direction_mₑ": {"at 12° from [10−1]": 4.8, "along b": 8.2, "at 23° from the normal to the bc plane": 14}, "electron_density_of_states_mass_mₑ": 4.0, "effective_density_of_conduction_states_at_300_K_per_cm3": 2e+20, "conduction_bottom_at": "zone-boundary point k = (0, 0, 0.5)", "distance_to_the_next_conduction_band_of_its_spin_eV": 0.0, "distance_to_the_conduction_bottom_of_the_other_spin_eV": 0.63, "hole_mass_mₑ": "over 50", "hole_masses_by_direction_mₑ": {"along b": "over 50", "normal to the bc plane": "over 50", "along c": "over 50"}, "hole_density_of_states_mass_mₑ": 18, "effective_density_of_valence_states_at_300_K_per_cm3": 1.9e+21, "valence_top_at": "zone-boundary point k = (0, 0, 0.5)", "distance_to_the_next_valence_band_of_its_spin_eV": 0.0, "distance_to_the_valence_top_of_the_other_spin_eV": "over 3"}, "structure": {"cell": {"a": 5.029, "b": 7.491, "c": 6.912, "beta": 94.13}, "sites": [["Ba", "2e", 0.0339, 0.25, 0.2986], ["W", "2e", 0.4561, 0.25, 0.7751], ["F", "2e", 0.1499, 0.25, 0.9326], ["F", "2e", 0.5799, 0.25, 0.5104], ["F", "2e", 0.6128, 0.25, 0.0441], ["F", "4f", 0.2013, 0.0799, 0.6434], ["F", "4f", 0.321, 0.5421, 0.2064]], "relaxed_in": "r²SCAN+U (U = 3 eV on W)", "starting_structure": "a guess, made by putting other elements into another crystal's structure, and relaxing or resizing it with learned potentials"}, "ground_state": {"method": "r²SCAN+U", "program": "dft", "energy_above_hull_meV_per_atom": 0, "magnetic_order": "ferromagnetic", "kind_of_order_is_decided_in_this_method": false}, "notes_on_the_results": {"notes": ["Holes, whose edge lies at the zone-boundary point k = (0, 0, 0.5): 58 mₑ along b, 77 normal to the bc plane and 220 along c, with a harmonic mean of 86. Their density-of-states mass, that of one band with both spins which would hold as many carriers as all their valleys do, is 17.7 mₑ. At the edge's own wavevector, the next band of its spin lies 0.03 eV lower. Among the states within 0.1 eV of the edge, that vertical distance falls to zero. The other spin's edge lies about 3.07 eV lower.", "The remaining notes are on the crystal's structure and ground state.", "Learned potentials relaxed some other structures of this formula and put them higher, and DFT didn't calculate them, so one may still be lower.", "The magnetic order is undecided, since the lowest states are too close to rank with confidence.", "The gap depends on the order: in r²SCAN+U and on the same k-points, another state, with opposed spins and no net moment, has a gap that is 0.07 eV wider."], "on_the_method": {"known_error": "We have no test on magnets or on bands as narrow as its electrons' and holes', whose masses depend strongly on the functional and the U, and whose real carriers often hop as small polarons."}}, "run_times": {"this_property": ["r²SCAN+U single point with band energies, 6 runs (18 atoms, 160 k-points, spin-polarised): from 18 s (bands at 1 k-point) to 52 s (bands at 320 k-points) on 16 vCPUs (AMD EPYC), summing to 3.1 min.", "BoltzTraP2, band interpolation and Boltzmann transport (18 atoms, 4 bands, 236 irreducible k-points): 3 s on 4 vCPUs (Intel Xeon).", "Together these used 50 vCPU-minutes."]}}